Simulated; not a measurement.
{"formula": "CsRb2GaAs2", "space_group": "Ibam", "property": "orbital make-up of the electronic states", "method": {"name": "r²SCAN+rVV10, with Löwdin's projections of the states", "program": "our DFT code", "known_error": "In our tests on 61 crystals, our DFT code and VASP agreed within 0.05 eV on a centre and 1 point on a share nine times in ten, but another choice of orbitals often changes a share by 10 to 60% of itself, and typically moves a centre by 0.1 eV, or by 0.3 for an early metal's d and 0.7 for a metal's p."}, "notes": ["Our DFT code projects the states on free atoms' orbitals, made orthogonal by Löwdin's method, and our own script averages over energy, so counts and shares are approximate.", "A shell's centre is the mean energy of the middle 80% of its filled states, over all its element's atoms, and its marks are the means around their 10% and 90% points. Its count includes its share of the bonds, so a formally empty shell has one too.", "Energies are from the valence-band top, and states are counted down to −17 eV. A shell may have gaps between its marks, so its centre is a mean and needn't be a level. Weight in a distant band can pull a mark far out, and the centre too.", "The shares of the highest filled and the lowest empty state are means over any states that are degenerate with them. Those within 0.3 eV can differ, since a flatter band nearby can outweigh that state.", "The empty d shell of Cs isn't projected on, so the other atoms' shares take in part of that weight.", "These states are calculated without spin–orbit coupling, which would split Cs 5p and Rb 4p."], "caution": "Some of these results are doubtful; see the notes after them.", "values": {"filled_shells": {"Cs 5p": {"electrons_per_atom": 5.9, "centre_eV": -9.96, "lower_mark_eV": -11.0, "upper_mark_eV": -9.0}, "Rb 4p": {"electrons_per_atom": 6.0, "centre_eV": -12.16, "lower_mark_eV": -12.3, "upper_mark_eV": -11.8}, "Ga 4s": {"electrons_per_atom": 1.1, "centre_eV": -6.07, "lower_mark_eV": -10.9, "upper_mark_eV": -4.4}, "Ga 4p": {"electrons_per_atom": 1.9, "centre_eV": null, "lower_mark_eV": null, "upper_mark_eV": -1.0}, "As 4s": {"electrons_per_atom": 1.6, "centre_eV": -9.5, "lower_mark_eV": -11.1, "upper_mark_eV": -6.1}, "As 4p": {"electrons_per_atom": 4.3, "centre_eV": -1.28, "lower_mark_eV": -4.1, "upper_mark_eV": -0.3}}, "shares_within_0.3_eV_of_the_valence_band_top_percent": {"As 4p": 90, "the rest": 9}, "shares_within_0.3_eV_of_the_conduction_band_bottom_percent": {"As 4s": 17, "As 4p": 14, "Ga 4s": 1, "the rest": 68}, "shares_of_the_highest_filled_state_percent": {"As 4p": 94, "the rest": 6}, "shares_of_the_lowest_empty_state_percent": {"As 4s": 21, "As 4p": 3, "Ga 4s": 1, "the rest": 74}}, "structure": {"cell": {"a": 8.53, "b": 14.317, "c": 6.928}, "sites": [["Cs", "4a", 0, 0, 0.25], ["Rb", "8j", 0.1997, 0.3242, 0], ["Ga", "4b", 0.5, 0, 0.25], ["As", "8j", 0.1642, 0.5888, 0]], "relaxed_in": "r²SCAN+rVV10", "starting_structure": "a calculated one from the Alexandria database"}, "ground_state": {"method": "r²SCAN+rVV10", "program": "our DFT code", "energy_above_hull_meV_per_atom": 39, "magnetic_order": "none"}, "notes_on_the_results": {"notes": ["Part of Ga 4p lies far down, among the s bands, which pull its lower mark down to −10.6 eV, and can pull its centre too, which comes out at −4.09 eV, so neither is given as a value.", "The highest energy at which Cs 5p holds most of the states is −8.71 eV, and the next band begins 2.95 eV above that. The highest energy at which Rb 4p holds most of the states is −11.96 eV, and the next band begins 0.50 eV above that.", "The rest of the states lies in shells that aren't named, such as most elements' outer s, or in no orbital, as between the atoms. At the conduction-band bottom it is so large that the named shells are a poor description. Most metals' empty p shells aren't projected on, so their neighbours' counts and shares take in part of that weight.", "The remaining notes are on the crystal's structure and ground state.", "At its size, the gap in r²SCAN+rVV10 is typically 20 to 40% too narrow, by our tests, and can be under half the real one."]}, "run_times": {"this_property": ["Our DFT code, r²SCAN+rVV10 single point with density of states (12 atoms, 5×5×5 k-mesh, 9×9×9 k-mesh for the density of states): 50 s on 16 vCPUs (Intel Xeon)."]}}